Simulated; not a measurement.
{"formula": "Cd3ZnS4", "space_group": "P-43m", "property": "band gap", "method": {"name": "HSE06, without phonons or spin–orbit coupling, but for the values that name the coupling", "program": "dft", "known_error": "In our tests on 150 semiconductors to which it gave 1 to 4 eV, HSE06 missed the measured gap by 0.3 eV on average, and was up to about 1 eV too narrow in ionic ones."}, "structure": {"cell": {"a": 5.753}, "sites": [["Cd", "3c", 0, 0.5, 0.5], ["Zn", "1a", 0, 0, 0], ["S", "4e", 0.2365, 0.2365, 0.2365]], "relaxed_in": "r²SCAN", "starting_structure": "a calculated one from the Materials Project"}, "values": {"band_gap_eV": 2.33, "gap_type": "direct", "valence_top_at": "Γ", "conduction_bottom_at": "Γ", "least_direct_gap_eV": 2.33, "band_gap_with_spin_orbit_eV": 2.31}, "ground_state": {"method": "r²SCAN", "program": "dft", "energy_above_hull_meV_per_atom": 13, "band_gap_eV": 1.74, "magnetic_order": "none"}, "notes_on_the_results": {"notes": ["The gap with spin–orbit coupling is HSE06's, less the 0.02 eV that the coupling takes from the gap in r²SCAN on this structure."]}, "run_times": {"this_property": ["HSE06 single point (8 atoms, 54 k-points): 8 s on 16 vCPUs (AMD EPYC).", "r²SCAN+SOC single point with band energies (8 atoms, 54 k-points, with a search for the band edges): 35 s on 16 vCPUs (AMD EPYC).", "Together these used 11 vCPU-minutes.", "Of these, the runs added for a study of the band edges with spin–orbit coupling used 9.3 vCPU-minutes."]}}